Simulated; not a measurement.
{"formula": "C8H12N2O2", "space_group": "P2_1/c", "property": "electric field gradients and quadrupole couplings", "method": {"name": "r²SCAN+rVV10", "program": "dft", "known_error": "In our tests on 74 crystals, 83 quadrupole couplings of various elements lay typically 10% from the measured ones, and within 25% four times in five, though small ones can be far off."}, "notes": ["The gradients are for atoms at rest. Vzz is the tensor's principal value of largest size. A coupling is the size of eQVzz/h, for the isotope's tabulated quadrupole moment Q (Stone, IAEA, INDC(NDS)-0833, 2021). A site's number counts its element's sites in the structure's order.", "Our tests had no ²H, and no ¹⁴N in a molecule. Where water or a CH₃, NH₃ or NH₄ group turns, a measured coupling is an average, and can be far smaller.", "The remaining notes are on the crystal's structure and ground state.", "In a crystal of molecules, the gap in r²SCAN+rVV10 was typically 35 to 45% narrower than by G₀W₀ in our tests."], "values": {"sites": {"C1": {"Vzz_1e21_V_per_m2": 1.39, "asymmetry": 0.64}, "C2": {"Vzz_1e21_V_per_m2": 1.38, "asymmetry": 0.7}, "C3": {"Vzz_1e21_V_per_m2": -2.31, "asymmetry": 0.06}, "C4": {"Vzz_1e21_V_per_m2": -2.31, "asymmetry": 0.07}, "H1": {"Vzz_1e21_V_per_m2": 2.76, "asymmetry": 0.06, "isotope": "2H", "quadrupole_coupling_size_MHz": 0.19, "highest_NQR_line_MHz": 0.146}, "H2": {"Vzz_1e21_V_per_m2": 2.74, "asymmetry": 0.06, "isotope": "2H", "quadrupole_coupling_size_MHz": 0.19, "highest_NQR_line_MHz": 0.145}, "H3": {"Vzz_1e21_V_per_m2": 2.73, "asymmetry": 0.04, "isotope": "2H", "quadrupole_coupling_size_MHz": 0.189, "highest_NQR_line_MHz": 0.144}, "H4": {"Vzz_1e21_V_per_m2": 2.71, "asymmetry": 0.04, "isotope": "2H", "quadrupole_coupling_size_MHz": 0.187, "highest_NQR_line_MHz": 0.142}, "H5": {"Vzz_1e21_V_per_m2": 2.8, "asymmetry": 0.05, "isotope": "2H", "quadrupole_coupling_size_MHz": 0.194, "highest_NQR_line_MHz": 0.148}, "H6": {"Vzz_1e21_V_per_m2": 2.79, "asymmetry": 0.05, "isotope": "2H", "quadrupole_coupling_size_MHz": 0.193, "highest_NQR_line_MHz": 0.147}, "O": {"Vzz_1e21_V_per_m2": 25.1, "asymmetry": 0.62, "isotope": "17O", "quadrupole_coupling_size_MHz": 15.5, "highest_NQR_line_MHz": 4.37}, "N": {"Vzz_1e21_V_per_m2": 3.63, "asymmetry": 0.57, "Vzz_axis": "towards a neighbouring O", "isotope": "14N", "quadrupole_coupling_size_MHz": 1.79, "highest_NQR_line_MHz": 1.6}}}, "structure": {"cell": {"a": 3.73, "b": 10.102, "c": 10.349, "beta": 97.72}, "sites": [["C", "4e", 0.0988, 0.0364, 0.2471], ["C", "4e", 0.1753, 0.2446, 0.9582], ["C", "4e", 0.3054, 0.0241, 0.3792], ["C", "4e", 0.339, 0.1217, 0.4736], ["H", "4e", 0.0343, 0.6318, 0.2676], ["H", "4e", 0.0035, 0.2333, 0.8655], ["H", "4e", 0.0216, 0.2258, 0.039], ["H", "4e", 0.0997, 0.0435, 0.7678], ["H", "4e", 0.2804, 0.0232, 0.1735], ["H", "4e", 0.3891, 0.1698, 0.9654], ["O", "4e", 0.4369, 0.6876, 0.8186], ["N", "4e", 0.4668, 0.5966, 0.9067]], "relaxed_in": "r²SCAN+rVV10", "starting_structure": "a measured one from the Crystallography Open Database"}, "ground_state": {"method": "r²SCAN+rVV10", "program": "dft", "energy_above_hull_meV_per_atom": 277, "magnetic_order": "none"}, "notes_on_the_results": {"notes": ["By Löwdin's projections, N's p orbital along the axis of Vzz holds 1.03 electrons, and the two across it 1.27 each on average. These counts move charge from anions to cations, so they compare only between sites with like neighbours, and to about 0.03 electron. In our tests such counts followed large changes of a gradient, but not always those of about 10%."]}, "run_times": {"this_property": ["r²SCAN+rVV10 single point with electric field gradients (48 atoms, 96 k-points): 13 s on 16 vCPUs (AMD EPYC).", "r²SCAN+rVV10 single point (48 atoms, 96 k-points): 20 s on 16 vCPUs (AMD EPYC).", "Together these used 8.8 vCPU-minutes."]}}